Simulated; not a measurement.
{"formula": "AlPuF6", "space_group": "Fm-3m", "property": "electric field gradients and quadrupole couplings", "method": {"name": "r²SCAN+U (U = 1 eV on Pu)", "program": "dft", "known_error": "In our tests on 74 crystals, none a known magnet or with a U, 83 quadrupole couplings lay typically 10% from the measured ones, but small ones can be far off, and in four salts with nearly degenerate d orbitals Fe's Mössbauer splittings were mostly 1.6 to 3 times too large."}, "notes": ["The gradients are for atoms at rest. Vzz is the tensor's principal value of largest size. A coupling is the size of eQVzz/h, for the isotope's tabulated quadrupole moment Q (Stone, IAEA, INDC(NDS)-0833, 2021).", "Spin–orbit coupling is left out, which can move the gradients at and beside Pu. In our tests it moved some heavy elements' by next to nothing, and Bi's in Bi₂Se₃ by over half.", "The remaining notes are on the crystal's structure and ground state.", "With spin–orbit coupling a gap in r²SCAN+U is usually too narrow, so it needn't be nearer the real one than the gap without.", "r²SCAN+U can choose the wrong magnetic order, or give one to a crystal that really has none."], "caution": "The crystal's structure or ground state is in some doubt; see the notes after the results.", "values": {"sites": {"Al": {"Vzz_1e21_V_per_m2": -0.29, "asymmetry": 0.0, "isotope": "27Al", "quadrupole_coupling_size_MHz": 1.04, "highest_NQR_line_MHz": 0.311}, "Pu": {"Vzz_1e21_V_per_m2": null}, "F": {"Vzz_1e21_V_per_m2": 8.62, "asymmetry": 0.02, "Vzz_axis": "along ⟨100⟩ (towards a neighbouring Al)"}}}, "structure": {"cell": {"a": 8.204}, "sites": [["Al", "4a", 0, 0, 0], ["Pu", "4b", 0.5, 0.5, 0.5], ["F", "24e", 0.2202, 0, 0]], "relaxed_in": "r²SCAN+U (U = 1 eV on Pu)", "starting_structure": "a calculated one from the Alexandria database"}, "ground_state": {"method": "r²SCAN+U", "program": "dft", "energy_above_hull_meV_per_atom": 94, "magnetic_order": "ferromagnetic", "kind_of_order_is_decided_in_this_method": false}, "notes_on_the_results": {"notes": ["In 10²¹ V/m², Vzz comes out as +6.63 (asymmetry 0.00) at Pu. That isn't given as a value, since the f shell may be partly filled, and this calculation can't be relied on for which of its orbitals are filled.", "Among the atoms of F, Vzz lies along 3 different directions.", "By Löwdin's projections, F's p orbital along the axis of Vzz holds 1.81 electrons, and the two across it 1.92 each on average. These counts move charge from anions to cations, so they compare only between sites with like neighbours, and to about 0.03 electron. In our tests an imbalance of under 0.2 electron followed the gradient poorly.", "The gradients are those of the magnetic state, whose order, uneven filling of the orbitals or slight distortion can give a site a gradient or an asymmetry that the structure's symmetry forbids. Where it makes a site's atoms differ, the largest is given. Vzz runs from +7.87 to +8.62 at F. An NQR line leaves out the hyperfine field of that order, which would split it.", "The remaining notes are on the crystal's structure and ground state.", "The ground state's moments on plutonium are the spins alone, without the orbital moments that spin–orbit coupling brings. The real moments on plutonium, and their order, may be quite different, or they may vanish.", "The magnetic order is undecided, since the lowest states are too close to rank with confidence.", "An order of the f orbitals strains the crystal by up to 0.5% and shifts atoms by up to 0.01 Å, which is averaged out in the structure that is given.", "The electrons with a U may settle in several states, and this is the lowest that a search found in this cell."]}, "run_times": {"this_property": ["r²SCAN+U single point with electric field gradients (8 atoms, 432 k-points, spin-polarised): 41 s on 4 vCPUs (Intel Xeon).", "r²SCAN+U single point (8 atoms, 432 k-points, spin-polarised): 23 s on 4 vCPUs (Intel Xeon).", "Together these used 4.3 vCPU-minutes."]}}